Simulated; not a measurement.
{"formula": "BaPt(AsO4)2", "space_group": "C2/m", "property": "elastic stiffness", "method": {"name": "r²SCAN, from the stresses under strains of about 1% with the atoms relaxed, at 0 K", "program": "dft", "known_error": "In our tests of r²SCAN on semiconductors and insulators without moments, the bulk modulus was typically 6% from the measured one (167 crystals), and the shear modulus 4%, mostly too high (57)."}, "notes": ["The constants are the independent ones, in Voigt's notation, with x along a and y in the plane of a and b.", "The first three moduli are a polycrystal's, as Hill's means of Reuss's and Voigt's bounds, and they give the sound speeds and the Debye temperature. The hydrostatic bulk modulus is a single crystal's, in the limit of zero pressure. The minimum conductivity is Cahill's estimate of what vibrations alone would carry in the same solid fully disordered, at high temperature, and isn't the crystal's.", "An elastically stable crystal can still have unstable vibrations.", "The values leave out spin–orbit coupling.", "The remaining notes are on the crystal's structure and ground state.", "In our tests on compounds of Rh, Ir, Pd, Pt or Au with oxygen or a halogen, the gap in r²SCAN was typically 30 to 50% narrower than HSE06's, which may itself be too wide."], "structure": {"cell": {"a": 8.154, "b": 5.436, "c": 7.888, "beta": 95.17}, "sites": [["Ba", "2a", 0, 0, 0], ["Pt", "2c", 0, 0, 0.5], ["As", "4i", 0.3732, 0, 0.6948], ["O", "4i", 0.2443, 0, 0.5148], ["O", "4i", 0.312, 0, 0.8899], ["O", "8j", 0.0001, 0.2466, 0.3108]], "relaxed_in": "r²SCAN", "starting_structure": "a calculated one, made by putting other elements into a structure from the Materials Project or the Crystallography Open Database and relaxing it with the learned potential PET-OMat"}, "values": {"bulk_modulus_GPa": 65.1, "shear_modulus_GPa": 34.2, "young_modulus_GPa": 87.2, "poisson_ratio": 0.28, "elastically_stable": true, "elastic_constants_GPa": {"C11": 89.3, "C12": 35.0, "C13": 33.6, "C22": 188, "C23": 69.9, "C33": 109, "C44": 37.4, "C55": 37.1, "C66": 30.6, "C15": -12.1, "C25": -17.5, "C35": -22.2, "C46": -15.4}, "density_g_per_cm3": 5.82, "hydrostatic_bulk_modulus_GPa": 56.6, "bulk_modulus_bounds_GPa": [56.6, 73.7], "shear_modulus_bounds_GPa": [30.8, 37.5], "universal_anisotropy_index": 1.4, "bulk_over_shear_modulus": 1.91, "young_moduli_along_x_y_z_GPa": [76.9, 141, 72.2], "linear_compressibilities_along_x_y_z_per_TPa": [8.97, 1.83, 6.87], "longitudinal_sound_speed_km_per_s": 4.36, "transverse_sound_speed_km_per_s": 2.42, "mean_sound_speed_km_per_s": 2.7, "debye_temperature_K": 329, "minimum_lattice_thermal_conductivity_W_per_m_K": 0.86}, "ground_state": {"method": "r²SCAN", "program": "dft", "energy_above_hull_meV_per_atom": 21, "magnetic_order": "none"}, "run_times": {"this_property": ["r²SCAN relaxation in a fixed cell for the elastic constants, 9 runs (12 atoms, 108 k-points): from 10 s (2 steps) to 19 s (5 steps) on 16 vCPUs, summing to 2.1 min."]}}